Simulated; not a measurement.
{"formula": "C11H9F3RuS", "space_group": "P-1", "property": "orbital make-up of the electronic states", "method": {"name": "r²SCAN+rVV10, with Löwdin's projections of the states", "program": "our DFT code", "known_error": "In our tests on 61 crystals, our DFT code and VASP agreed within 0.05 eV on a centre and 1 point on a share nine times in ten, but another choice of orbitals often changes a share by 10 to 60% of itself, and typically moves a centre by 0.1 eV, or by 0.3 for an early metal's d and 0.7 for a metal's p."}, "notes": ["Our DFT code projects the states on free atoms' orbitals, made orthogonal by Löwdin's method, and our own script averages over energy, so counts and shares are approximate.", "A shell's centre is the mean energy of the middle 80% of its filled states, over all its element's atoms, and its marks are the means around their 10% and 90% points. Its count includes its share of the bonds, so a formally empty shell has one too.", "Energies are from the valence-band top, and states are counted down to −12 eV. A shell may have gaps between its marks, so its centre is a mean and needn't be a level. Weight in a distant band can pull a mark far out, and the centre too.", "The shares of the highest filled and the lowest empty state are means over any states that are degenerate with them. Those within 0.3 eV can differ, since a flatter band nearby can outweigh that state.", "The rest of the states lies in shells that aren't named, such as most elements' outer s, or in no orbital, as between the atoms. Most metals' empty p shells aren't projected on, so their neighbours' counts and shares take in part of that weight.", "The remaining notes are on the crystal's structure and ground state.", "In a crystal of molecules, the gap in r²SCAN+rVV10 was typically 35 to 45% narrower than by G₀W₀ in our tests."], "caution": "Some of these results are doubtful; see the notes after them.", "values": {"filled_shells": {"Ru 4d": {"electrons_per_atom": 6.8, "centre_eV": -0.78, "lower_mark_eV": -4.3, "upper_mark_eV": -0.1}, "C 2p": {"electrons_per_atom": 2.7, "centre_eV": -5.13, "lower_mark_eV": -9.2, "upper_mark_eV": -1.4}, "H 1s": {"electrons_per_atom": 0.7, "centre_eV": -6.66, "lower_mark_eV": -9.3, "upper_mark_eV": -4.4}, "S 3p": {"electrons_per_atom": 3.9, "centre_eV": -3.21, "lower_mark_eV": -7.7, "upper_mark_eV": -1.0}, "F 2p": {"electrons_per_atom": 4.9, "centre_eV": -6.8, "lower_mark_eV": -10.3, "upper_mark_eV": -4.9}}, "shares_within_0.3_eV_of_the_valence_band_top_percent": {"Ru 4d": 81, "C 2p": 13, "H 1s": 1, "S 3p": 1, "the rest": 4}, "shares_within_0.3_eV_of_the_conduction_band_bottom_percent": {"C 2p": 39, "Ru 4d": 36, "S 3p": 9, "H 1s": 2, "F 2p": 1, "the rest": 13}, "shares_of_the_highest_filled_state_percent": {"Ru 4d": 83, "C 2p": 7, "H 1s": 2, "the rest": 8}, "shares_of_the_lowest_empty_state_percent": {"Ru 4d": 46, "C 2p": 42, "S 3p": 3, "H 1s": 2, "the rest": 7}}, "structure": {"cell": {"a": 5.567, "b": 9.761, "c": 10.079, "alpha": 87.66, "beta": 87.76, "gamma": 75.1}, "sites": [["Ru", "2i", 0.0576, 0.293, 0.1922], ["C", "2i", 0.0985, 0.4781, 0.7972], ["C", "2i", 0.0975, 0.5406, 0.6666], ["C", "2i", 0.0783, 0.1682, 0.0134], ["C", "2i", 0.138, 0.8729, 0.7939], ["C", "2i", 0.1637, 0.8113, 0.9251], ["C", "2i", 0.1232, 0.0678, 0.2253], ["C", "2i", 0.1542, 0.3931, 0.3649], ["C", "2i", 0.1531, 0.4947, 0.1537], ["C", "2i", 0.2466, 0.8099, 0.3492], ["C", "2i", 0.2562, 0.0938, 0.1059], ["C", "2i", 0.3096, 0.4152, 0.2541], ["H", "2i", 0.1176, 0.202, 0.9133], ["H", "2i", 0.2607, 0.4193, 0.8491], ["H", "2i", 0.2584, 0.5382, 0.6027], ["H", "2i", 0.215, 0.3354, 0.4563], ["H", "2i", 0.2122, 0.5305, 0.058], ["H", "2i", 0.2855, 0.8777, 0.7222], ["H", "2i", 0.3375, 0.7589, 0.9705], ["H", "2i", 0.4555, 0.0607, 0.0917], ["H", "2i", 0.5098, 0.3781, 0.2468], ["S", "2i", 0.2625, 0.9903, 0.3721], ["F", "2i", 0.0134, 0.796, 0.3451], ["F", "2i", 0.3573, 0.7285, 0.4517], ["F", "2i", 0.3638, 0.755, 0.2365]], "relaxed_in": "r²SCAN+rVV10", "starting_structure": "a measured one from the Crystallography Open Database"}, "ground_state": {"method": "r²SCAN+rVV10", "program": "our DFT code", "energy_above_hull_meV_per_atom": 289, "magnetic_order": "none"}, "notes_on_the_results": {"notes": ["What a shell has below the lowest energy that is counted, as in the 2s bands of N, O and F, is left out, so its count can be short. That limit may run through a band here, so the marks and centres of F 2p may depend on it.", "The remaining notes are on the crystal's structure and ground state.", "Its volume ends 6% smaller than in the measured structure from which it began. The calculation leaves out thermal and zero-point expansion."]}, "run_times": {"this_property": ["Our DFT code, r²SCAN+rVV10 single point with density of states (50 atoms, 45 k-points, 396-point k-mesh for the density of states): 1.9 min on 16 vCPUs (AMD EPYC)."]}}